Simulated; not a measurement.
{"film": "amorphous In–Ga–Zn oxide (In:Ga:Zn = 1:1:2)", "defect": "one added H", "method": "Plane-wave PAW DFT in VASP 6.6.1, with the potentials In_d, Ga_d_GW, Zn, O and H, at 450 eV, in a periodic amorphous cell of about 72 metal atoms, made self-consistent at the one k-point (¼, ¼, ¼). Each run begins with a rough one in PBEsol, which in a charged cell gives a BRMIX warning, as it starts from neutral atoms. Every run is a single point at a structure that r²SCAN relaxed in our DFT code, in a cell that a learned potential had quenched. A defect's structure is a minimum from a search about one site. It needn't be the lowest there, nor its charge the stable one. The cell has one defect for about 100 O, and a uniform background cancels any charge. Its O are matched to the perfect film's by the least movement, which also names any vacant site, and a distance from the defect is from the nearest of that site and its H. r²SCAN and LAK are meta-GGAs, and HSE06 is a screened hybrid. A shift is a core electron's binding energy, as XPS sees it, less its element's mean in the perfect cell. An initial-state shift has no hole, and is that of the depth of r²SCAN's 1s level, for the metals too. A shift with the hole comes from the cost in total energy of taking an electron from one atom's O 1s, In 3d, Ga 2p or Zn 2p shell and out of the cell, while the valence electrons relax, without spin, and the atoms and the other core electrons are held. That cost less the 1s level's depth is set against its mean over eight O, or two atoms of that metal, drawn at random from the perfect cell, and the difference is added to the initial-state shift. A defect's cell is aligned with the perfect one on the levels of the half of the atoms that lie furthest from the defect. The atoms described are any hydroxyl's O, the nearest metal to any H on metal and, where electrons are trapped, the nearby metal or pair of metals whose spheres gain most s electrons in r²SCAN. Beside an H, those must also match the metals that hold the electrons in our DFT code. If that leaves no O or no metal, the most changed one is added, which is that within 4 Å whose 1s level the defect moves most, up or down. In, Ga and Zn count as bonded to O within 2.65, 2.35 and 2.5 Å, and to H within 2.45, 2.2 and 2.25, and H to O within 1.3.", "film's_making": "The film is modelled by 8 cubic, periodic and stoichiometric cells of 162 atoms, with no surface and no hydrogen of their own. A learned potential cooled each from a melt, at 30 K/ps from 1,900 to 700 K, at no pressure. Most compositions were cooled more slowly, but those like this one then tend to crystallise. r²SCAN relaxed the cells to zero pressure, though a cube keeps a shear stress of about 1 GPa, and aged them: it put a vacancy (neutral, and +2) or a proton at each O, or a hydride beside each metal atom, relaxed, undid that and relaxed again, and kept any form that was over 0.04 eV lower with no O–O or metal–metal bond. A wider search can still find lower ones. A sputtered or ALD film isn't made so, and its structure may differ.", "known_errors": "An initial-state shift can have the wrong sign beside a defect: in our first 450 or so defects, r²SCAN's hole added 0.4 to 1.0 eV at a hydroxyl, and took 0.3 to 1.0 eV from a metal with trapped electrons, 0.2 ± 0.1 from a hydride's metal and 0.1 ± 0.2 from an O beside a vacancy. Beside a charged defect that was alone, with no free carriers, the shifts would be roughly 0.2 eV higher for each positive charge and lower for each negative one, which can be 100% of them, and that isn't added. The few drawn atoms leave the zero of the shifts with a hole unsure by about 0.04 eV, or 8% of a shift of 0.5 eV. In five defects' cells, a cutoff of 600 eV or four k-points moved r²SCAN's shifts by at most 0.01 eV, or 2% of their mean size. Between gases, such shifts were within about 5% of those of PySCF with all electrons, though each metal had only two or three gases. No larger cell was tried, and no second code has repeated a film.", "lab_check": "Against hydroxyls' measured O 1s shifts in eight crystalline hydroxides and oxyhydroxides, r²SCAN's were 14% (0.16 eV) off on average, mostly too small, which passes our bar of 25%. LAK's and HSE06's were 12% off. In amorphous InGaZnO₄, ZnGa₂O₄ and ZnAl₂O₄, seven separations of O 1s from a metal's line, less the same in that metal's own oxide, were 92% (0.23 eV) off in r²SCAN, which misses that bar, though the sources themselves scatter by 0.1 to 0.3 eV. The shifts of metal–metal bonds in GaSe and InSe had the right sign and were 33% too small, but are too few for a test. No shift at a vacancy or a hydride was checked.", "series": "XPS shifts: added H atoms in amorphous In–Ga–Zn oxide (In:Ga:Zn = 1:1:2)", "cell": {"name": "cell 1, site 132", "atoms_with_no_defect": "In18 Ga18 Zn36 O90", "side_Å": 12.81, "film's_density_g/cm³": 5.67}, "charge": "−1", "hydrogen_is": "H on metal", "atoms_within_4_Å_of_the_defect_or_described_below,_by_their_numbers_in_this_cell,_xyz_in_Å": "H 162: 0.00 0.00 0.00; Ga 18: -1.09 0.12 -1.14; Zn 44: 1.44 1.39 0.60; O 110: 0.91 2.26 -1.10; O 113: -2.27 1.52 -0.82; O 132: -2.22 -1.35 -1.25; O 148: -2.33 -0.12 1.71; O 127: 0.64 -2.03 -1.97; Zn 62: -0.81 0.45 2.82; O 142: -0.56 0.37 -2.91; O 122: 2.69 0.10 1.28; O 158: 0.65 1.67 2.48; O 118: 0.08 -1.30 2.90; In 14: -2.25 -2.09 1.03; O 152: -0.83 -3.17 -0.03; Zn 57: -0.94 3.01 -0.99; Ga 22: -1.16 -2.78 -1.89; Zn 38: 0.95 1.77 -2.99; In 3: -3.75 1.01 0.56; Zn 63: 0.34 -1.23 -3.74", "about_this_form": ["This form came from a search for H on metal, which usually isn't the lowest at this charge: in r²SCAN a hydroxyl beside a metal–metal bond is often lower.", "The film doesn't go back once this defect is undone, so its changes include a lasting rearrangement."], "atoms": [{"line": "O 1s of atom 148", "is": "the most changed O within 4 Å", "neighbours_(and_how_many_O_each_metal_has)": "Zn at 1.96 Å (4 O), Zn at 2.07 Å (4 O), In at 2.08 Å (5 O), In at 2.15 Å (5 O)", "from_the_defect_Å": 2.89, "in_the_perfect_film": "Zn at 1.95 Å (4 O), Zn at 2.04 Å (4 O), In at 2.05 Å (5 O), In at 2.14 Å (6 O)", "moved_from_there_Å": 0.31, "initial-state_shift_in_r²SCAN_eV": 0.22, "of_which_the_change_from_the_perfect_film_eV": 0.43, "shift_with_the_hole_eV": {"r²SCAN": 0.07, "LAK": 0.05, "HSE06": 0.1}}, {"line": "Ga 2p of atom 18", "is": "the nearest metal to an H on metal", "neighbours": "O at 1.85, 1.86 and 1.86 Å; H at 1.58 Å; nearest metal Zn at 2.89 Å", "from_the_defect_Å": 1.58, "in_the_perfect_film": "O at 1.79, 1.81, 1.86 and 1.87 Å; nearest metal In at 2.81 Å", "moved_from_there_Å": 1.56, "initial-state_shift_in_r²SCAN_eV": 0.07, "of_which_the_change_from_the_perfect_film_eV": 0.35, "shift_with_the_hole_eV": {"r²SCAN": -0.18, "LAK": -0.2, "HSE06": -0.21}}], "other_atoms_within_4_Å": {"columns": "the atom (and its neighbours), its distance from the defect in Å, its initial-state shift in r²SCAN, and the change in that from the perfect film, in eV", "rows": ["Zn 44 (4 O and 1 H, was 4 O) 2.09 0.32 0.40", "O 110 (InZn3) 2.68 0.14 -0.21", "O 113 (InGaZn) 2.85 -0.24 0.10", "O 132 (InGa2Zn, was Ga2Zn) 2.88 -0.02 0.04", "O 127 (Ga2Zn) 2.90 -0.21 0.02", "Zn 62 (4 O) 2.97 -0.22 0.18", "O 142 (InGaZn2) 2.98 0.15 -0.11", "O 122 (InGaZn2, was InGaZn) 2.98 -0.09 0.28", "O 158 (Zn4) 3.06 0.25 -0.01", "O 118 (In2Zn, was In3Zn) 3.18 -0.63 0.08", "In 14 (5 O) 3.24 -0.03 -0.08", "O 152 (InGa2) 3.28 -0.20 -0.11", "Zn 57 (4 O) 3.30 0.05 0.18", "Ga 22 (5 O) 3.56 0.04 0.25", "Zn 38 (4 O, was 3 O) 3.60 -0.04 -0.51", "In 3 (5 O, was 6 O) 3.92 0.27 0.54", "Zn 63 (4 O) 3.95 0.00 0.01"]}, "initial-state_shifts_in_r²SCAN_of_the_cell's_90_O": {"mean_change_from_the_perfect_film_of_the_10_within_4_Å_eV": 0.05, "greatest_eV": {"here": 0.7, "at_the_same_sites_in_the_perfect_film": 0.79}, "number_over_+0.8_eV": {"here": 0, "at_the_same_sites_in_the_perfect_film": 0}}, "rough_addition_to_the_shifts_beside_the_defect_if_it_were_alone,_with_no_background_or_free_carriers,_as_a_point_charge_in_the_film's_calculated_static_permittivity_eV": -0.23, "mean_seconds_for_one_hole_on_16_vCPUs,_with_the_last_two_starting_from_r²SCAN's_orbitals": {"the start in PBEsol": 224, "r²SCAN": 368, "LAK": 432, "HSE06": 2287}, "run_times": ["r²SCAN ground state, with core levels and field gradients, in VASP, 2 runs (162 to 163 atoms): 551 to 581 s each on 16 vCPUs (AMD EPYC, Intel Xeon).", "single points with a core hole in r²SCAN, then LAK, then HSE06, in VASP, 2 runs (163 atoms): 3,245 to 3,378 s each on 16 vCPUs (AMD EPYC, Intel Xeon).", "LAK ground state, with core levels and field gradients, in VASP (163 atoms): 1,097 s on 16 vCPUs (AMD EPYC).", "HSE06 ground state, with core levels and field gradients, in VASP (163 atoms): 2,642 s on 16 vCPUs (AMD EPYC)."]}